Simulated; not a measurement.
{"formula": "SmHIBr", "space_group": "R3m", "property": "refractive index and optical absorption", "method": {"name": "r²SCAN+rVV10 by independent particles, moved to HSE06's gap, without excitons, local fields, phonons or spin–orbit coupling", "program": "our DFT code", "known_error": "We have no test with 4f electrons held in the core, and in our tests on 54 other crystals with direct gaps over 1.2 eV, it missed the refractive index measured below the gap by 3% on average."}, "notes": ["The onsets rest on HSE06's gap, which is too narrow in such halides, and leave out excitons, which lower a real edge and so take back part of that error. In our tests on five, that gap lay from 1.5 eV under the measured edge of absorption to 0.3 above it.", "Coordinates of k are in the reciprocal axes of the conventional cell.", "The remaining notes are on the crystal's structure and ground state.", "Sm is calculated as trivalent, with its 4f electrons held in the core, so their moment and levels are left out. Its PAW file is pslibrary's, regenerated with an added f projector that was set by agreement with VASP.", "Sm's empty 4f level may really lie below the conduction band, and narrow the gap.", "The gap in r²SCAN+rVV10 is usually too narrow, unless a real 4f level lies inside it.", "With spin–orbit coupling a gap in r²SCAN+rVV10 is usually too narrow, so it needn't be nearer the real one than the gap without.", "The ground state's values with spin–orbit coupling are our DFT code's without it, plus the changes that VASP finds in r²SCAN, since our DFT code can't add it with our PAW files that hold 4f electrons in the core."], "caution": "Some of these results are doubtful; see the notes after them.", "values": {"refractive_index_at_long_wavelengths": 2.21, "electronic_permittivity": 4.87, "refractive_index_at_589_nm": 2.29, "refractive_index_at_589_nm_by_polarisation": {"across c": 2.32, "along c": 2.24}, "birefringence_at_long_wavelengths": 0.058, "birefringence_at_589_nm": 0.075, "abbe_number": 19, "onset_of_direct_absorption_at_1_per_μm_eV": 4.28, "onset_above_band_gap_eV": 0.21, "onset_of_direct_absorption_at_10_per_μm_eV": 4.34, "direct_absorption_at_589_nm_per_μm": 0, "efficiency_of_an_ideal_solar_cell_0.5_μm_thick_by_direct_absorption_percent": 0.0}, "structure": {"cell": {"a": 3.984, "c": 22.15}, "sites": [["Sm", "3a", 0, 0, 0], ["H", "3a", 0, 0, 0.3347], ["I", "3a", 0, 0, 0.7645], ["Br", "3a", 0, 0, 0.581]], "relaxed_in": "r²SCAN+rVV10", "starting_structure": "a calculated one from the Alexandria database"}, "ground_state": {"method": "r²SCAN+rVV10", "program": "our DFT code", "energy_above_hull_meV_per_atom": 5, "magnetic_order_without_4f_moments": "none"}, "notes_on_the_results": {"notes": ["Every transition is moved up by 0.49 eV, which makes the least direct gap 4.28 eV, as in HSE06. The band gap in HSE06 is 4.06 eV, and without phonons nothing is absorbed between the two.", "The transition across r²SCAN+rVV10's least direct gap, at a point near k = (0.03, 0.03, 1.47), is weak: its Kane energy 2|p|²/m is 0.59 eV, as a mean over polarisations (0.82 across c and 0.14 along c). The first transition at that point whose mean Kane energy is 1 eV or more lies 0.07 eV higher. But absorption is strong just above that gap, so the transition across the least direct gap doesn't describe the edge.", "The polarisations' onsets lie close together: their spread, from where one reaches 1 per μm to where all do, is 0.04 eV.", "Up to 11 eV, the mean ε₂, smoothed by 0.1 eV, has peaks of 9.3 at 6.3 eV, 8.7 at 7.0 eV and 7.7 at 7.6 eV.", "Local fields would lower the index and the absorption most for light polarised perpendicular to its layers. In our tests on four layered semiconductors, that index less the one within the layers was 0.2 to 0.6 too high, so a large birefringence may be half the real one, and a small one many times too small or of the wrong sign. If p, d or f levels of I form a band edge, spin–orbit coupling mixes them, which can brighten a weak or forbidden transition, though not one that parity forbids. The 4f electrons of Sm are held in the core, so every transition from or to them is missing, and the real crystal can absorb light below these onsets.", "Spin–orbit coupling, which is left out, narrows the least direct gap by an estimated 0.23 eV, and may move the onsets by as much.", "The remaining notes are on the crystal's structure and ground state.", "The ground state's band edges weren't searched for again with spin–orbit coupling, so its gap with that may be too wide."]}, "run_times": {"this_property": ["Our DFT code, HSE06 single point with band energies (4 atoms, 50 k-points, bands at 3 k-points): 29 s on 16 vCPUs (Intel Xeon).", "Our DFT code, r²SCAN+rVV10 single point with independent-particle optics (4 atoms, 196 k-points, 43 bands, k·p interpolation between the k-points): 29 s on 4 vCPUs (Intel Xeon).", "Our DFT code, r²SCAN+rVV10 single point with independent-particle optics (4 atoms, 196 k-points, 1 k-point for the optics, 15 empty bands): 24 s on 4 vCPUs (Intel Xeon).", "Together these used 11 vCPU-minutes."]}}